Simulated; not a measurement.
{"formula": "LaV0.375Sc0.625O3", "space_group": "Pnma", "property": "random alloy", "of": {"alloy": "LaV1-xScxO3", "x": 0.625}, "method": {"name": "r²SCAN+U (U = 1 eV on V) on a special quasirandom cell of 80 atoms, at 0 K and without the entropy of mixing; the gap is HSE06's without spin–orbit coupling, from that cell's highest filled level to its lowest empty one", "program": "The DFT code, and icet 4.0 for the arrangement", "known_error": "In our tests on seven magnetic oxides of Ti or V, HSE06's gap was 0.9 to 2.2 eV wider than the measured one."}, "notes": ["The gap is that of one small arrangement, whose outermost levels may lie on a few atoms, so it can differ in a larger cell.", "r²SCAN+U can choose the wrong magnetic order for an end member, or give one to a crystal that really has none.", "The distances are means over each shared site's 6 nearest atoms.", "The formation energy is relative to double hcp La, hcp Sc (ferromagnetic in r²SCAN, unlike the real metal; the moments lower that metal by about 40 meV per Sc atom), V's fitted energy and O₂'s fitted energy."], "structure": {"cell": {"a": 5.722, "b": 7.992, "c": 5.64}, "sites": [["La", "4c", 0.0418, 0.25, 0.4899], [{"V": 0.375, "Sc": 0.625}, "4a", 0, 0, 0], ["O", "4c", 0.4747, 0.25, 0.5897], ["O", "8d", 0.2094, 0.5478, 0.7055]], "relaxed_in": "r²SCAN+U", "starting_structure": "one between the relaxed LaVO3 and LaScO3, both begun in the structure of LaVO3, which is a measured one from the Crystallography Open Database"}, "values": {"band_gap_eV": 2.88, "mixing_energy_meV_per_atom": 6.6, "interaction_parameter_eV_per_shared_site": 0.141, "formation_energy_eV_per_atom": -3.669, "net_spin_moment_μB_per_atom": null, "mean_sizes_of_spin_moments_in_atomic_spheres_μB": {"V": 1.5}, "density_g_per_cm3": 6.03, "volume_Å3_per_atom": 12.9, "volume_above_vegards_law_percent": 0.2, "mean_nearest_neighbour_distances_Å": {"V–O": 2.04, "Sc–O": 2.09}}, "ground_state": {"method": "r²SCAN+U", "program": "dft", "energy_above_hull_meV_per_atom": 7}, "notes_on_the_results": {"notes": ["The cell's spins were started in the antiferromagnetic order that was found for LaVO3, with its ions' orbitals filled as in the end members. No other start was tried, so a lower state may exist, and a real alloy's spins may be disordered. The mixing energy is taken from each end member's own lowest state, which for LaScO3 has no moments.", "The cell's net moment of 0.05 μB per atom doesn't count as a value, since it depends on how this one arrangement shares the atoms between the two directions of spin.", "The structure is the supercell's average, in LaVO3's symmetry, and the atoms lie up to 0.10 Å from its sites. A learned potential took the relaxation's first steps, and DFT finished it."]}, "run_times": {"this_property": ["r²SCAN+U single point, 10 runs (20 atoms): from 9 s (36 k-points, light settings) to 75 s (36 k-points, spin-polarised) on 4 vCPUs, summing to 5.2 min.", "r²SCAN+U single point, 18 runs (spin-polarised): from 11 s (20 atoms, 36 k-points, light settings) to 14 min (80 atoms, 48 k-points) on 16 vCPUs, summing to 20 min.", "r²SCAN+U search for the lowest filling of the orbitals, 3 runs (20 atoms, spin-polarised, light settings): from 95 s (12 k-points) to 5.2 min (18 k-points) on 4 vCPUs, summing to 8.9 min.", "r²SCAN+U relaxation, 4 runs (20 atoms, 36 k-points, spin-polarised): from 51 s (5 steps) to 4.1 min (14 steps) on 4 vCPUs (Intel Xeon), summing to 7.8 min.", "r²SCAN+U relaxation, 2 runs (20 atoms, 150 k-points, spin-polarised, 2 steps): 4 to 8 s each on one H100 GPU.", "r²SCAN+U relaxation (80 atoms, 12 k-points, spin-polarised, 4 steps): 5.0 min on 16 vCPUs (AMD EPYC).", "r²SCAN+U single point with band energies, 3 runs (spin-polarised): from 49 s (20 atoms, 150 k-points, bands at 144 k-points) to 20 min (80 atoms, 48 k-points, bands at 80 k-points) on 16 vCPUs, summing to 38 min.", "r²SCAN+U single point with band energies, 2 runs (20 atoms, 150 k-points, spin-polarised): 47 s (bands at 30 k-points) and 94 s (bands at 52 k-points) on 4 vCPUs.", "The learned potential PET-MAD, first guess at the structure, which DFT may not use (20 atoms): 12 s on 4 vCPUs (AMD EPYC).", "r²SCAN single point, 3 runs (20 atoms): from 19 s (36 k-points, spin-polarised) to 24 s (150 k-points) on 4 vCPUs (AMD EPYC), summing to 64 s.", "r²SCAN relaxation, 2 runs (20 atoms): 7 s (24 k-points, 5 steps) and 16 s (36 k-points, 6 steps) on 16 vCPUs (AMD EPYC).", "r²SCAN single point with band energies, 3 runs (20 atoms, 150 k-points): from 10 s (bands at 19 k-points) to 14 s (bands at 72 k-points) on 16 vCPUs (AMD EPYC), summing to 34 s.", "The learned potential PET-OMat, relaxations of the shaken end members, with the choice of their supercell (80 atoms): 30 s on 4 vCPUs (Intel Xeon).", "icet and the learned potential PET-OMat, search for a special quasirandom structure, and its relaxation to start DFT from (80 atoms): 40 s on 4 vCPUs (Intel Xeon).", "r²SCAN+U relaxation, unconverged (80 atoms, 12 k-points, spin-polarised, 6 steps): 18 min on 16 vCPUs (AMD EPYC).", "HSE06 single point with band energies (80 atoms, 8 k-points, bands at 3 k-points, spin-polarised): 13 min on 32 vCPUs (AMD EPYC).", "Together these used 30 vCPU-hours and 13 s of an H100.", "Its runs, timed or not, include those on its pure end members."]}}